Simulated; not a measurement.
{"material": "Au on CdZnTe₂(001)", "family": "semiconductors under one contact", "design": {"semiconductor": "CdZnTe2", "face": "(001)", "contact": "Au"}, "name": "Au on CdZnTe₂(001)", "semiconductor": "CdZnTe2", "semiconductor_face": "(001)", "contact": "Au", "contact_structure": "fcc", "contact_space_group": "Fm-3m", "spin": "none, so any magnetic order is left out", "terminating_element": null, "segregated_element": null, "method": "Periodic cells of alternating semiconductor and contact, each with two interfaces and its own orientation of the contact, which takes the strain. The learned potential PET-MAD chose each cell's endings and arrangement. Our DFT code then relaxed all but the semiconductor's middle in r²SCAN (PAW, 480 eV). A barrier joins r²SCAN's Fermi level to the bulk's HSE06 band edges through the electrostatic potential in that middle, with spin–orbit coupling in the valence edge. It and the interface energy are means of the cell's two interfaces. The interface energy is against the bulk semiconductor and the strained contact, whose strain energy is the learned potential's, at the chemical potentials given, which are in the middle of any range that is left free, and against the pure element for any added atoms. That with no reservoir has each cell at the potentials that favour it least, of those that the two crystals allow with the difference between the two mixed elements held as given. A relaxation has settled once its forces are under 0.12 eV/Å and the next step promises under 0.03 eV, or once they are under 0.35 eV/Å and two steps have gained under 0.03 eV.", "check_against_measurements": {"summary": "The calculated electron barriers were compared with 84 published values, for cleanly laid metals and a few silicides on 16 semiconductors, and their difference between two semiconductors under one contact was 0.42 eV off (root mean square), or 0.38 eV without two partly finished cases. Diamond, SiC, GaN and ZnO were then set aside, as their barriers had been 0.6 to 1.2 eV off in separate checks of changing the contact, and on the other eleven it was 0.30 eV off, against 0.58 eV for predicting none, with barriers that were 0.16 eV too low on average, and nearly 0.4 eV on ZnS, ZnTe and CdTe. The difference between two contacts on one III–V crystal was worse than predicting none, and so was that between two nitrides or other such compounds on Si or Ge. On Ge, counting a later comparison, six of the seven contacts that were calculated under 0.35 eV measure 0.49 to 0.60. The ordered alloys, InAs, GaSb, AlSb, AlP, BP, BAs, BeTe, CdSe, the polar faces of CdS, compound contacts on any of these but Si and Ge, hole barriers, interface energies and the effect of changing the face are unchecked.", "properties": {"electron barrier": {"bar": "missed, with an error in a change of 0.42 eV, against a bar of 0.40 and 1.50 for predicting no change, once two partly finished cases are counted", "least_change_taken_as_resolved": "0.45 eV"}}, "failed": {"a barrier's change between two contacts on one III–V crystal": "an error in a change of 0.22 eV, against a bar of 0.40 and 0.17 for predicting no change", "a barrier's change between two nitrides or other such compounds on Si or Ge": "an error in a change of 0.36 eV, against a bar of 0.40 and 0.26 for predicting no change"}}, "notes": ["every interface is clean and at 0 K; the search lets the outer 3 to 4 Å of each crystal mix, which for a reactive metal can take up most or all of the contact, as that may be only 11 Å thick", "the search is short and can miss the lowest arrangement, and the barriers have no image lowering or band bending", "the k-mesh is shifted to leave out the zone's centre, so states at a band's very edge aren't sampled; a negative barrier means that the Fermi level lies in the band, and its size is rough", "VASP supplied the band edges' small steps from the k-mesh to the true extrema, and the spin–orbit shift", "the two mixed elements' chemical potentials differ as the energies of formation of CdTe and ZnTe do, or as nearly as the contact allows", "CdZnTe₂ is an ordered crystal, which stands for the alloy with equal parts", "a parent compound's calculated gap is 0.2 to 0.4 eV too narrow, so this crystal's is probably narrower than the real alloy's"], "caution": "Some of these results are doubtful; see the notes after them.", "electron_barrier_eV": 0.68, "hole_barrier_eV": 0.8, "hse06_band_gap_eV": 1.48, "interface_energy_J_per_m2": 0.63, "interface_energy_with_no_reservoir_J_per_m2": 0.96, "values_are": "means over the cells", "cells_without_a_result": 0, "barrier_standard_error_eV": 0.1, "barrier_standard_error_is": "from the 0.14 eV by which such a contact's cells usually scatter", "chemical_potentials_against_the_elements_eV": {"Cd": -0.56, "Zn": -0.56, "Te": -0.56, "Au": 0.0}, "cells": [{"contact_face": "(100)", "contact_strains_percent": [2.1, 2.1], "area_angstrom2": 79.8, "formula": "Au63Cd22Te32Zn16", "electron_barrier_eV": 0.61, "hole_barrier_eV": 0.87, "interface_energy_J_per_m2": 0.7, "k_mesh": [4, 4, 1], "largest_force_eV_per_angstrom": 0.042, "relaxation_settled": true, "thickest_mixed_layer_angstrom": 0.0, "contact_atoms": 63, "contact_atoms_over_3.6_angstrom_from_the_semiconductors": 45, "structure_from_the_learned_potential": {"lattice_angstrom": [[8.936, 0.0, 0.0], [0.0, 8.936, 0.0], [-0.975, 2.036, 42.066]], "species": ["Au", "Au", "Au", "Au", "Au", "Au", "Au", "Au", "Au", "Au", "Au", "Au", "Au", "Au", "Au", "Au", "Au", "Au", "Cd", "Cd", "Cd", "Cd", "Cd", "Te", "Te", "Te", "Te", "Zn", "Zn", "Zn", "Zn", "Te", "Te", "Te", "Te", "Cd", "Cd", "Cd", "Cd", "Te", "Te", "Te", "Te", "Zn", "Zn", "Zn", "Zn", "Te", "Te", "Te", "Te", "Cd", "Cd", "Cd", "Cd", "Te", "Te", "Te", "Te", "Zn", "Zn", "Zn", "Zn", "Te", "Te", "Te", "Te", "Cd", "Cd", "Cd", "Cd", "Te", "Te", "Te", "Te", "Zn", "Zn", "Zn", "Zn", "Te", "Te", "Te", "Te", "Cd", "Cd", "Cd", "Cd", "Cd", "Au", "Au", "Au", "Au", "Au", "Au", "Au", "Au", "Au", "Au", "Au", "Au", "Au", "Au", "Au", "Au", "Au", "Au", "Au", "Au", "Au", "Au", "Au", "Au", "Au", "Au", "Au", "Au", "Au", "Au", "Au", "Au", "Au", "Au", "Au", "Au", "Au", "Au", "Au", "Au", "Au", "Au", "Au", "Au", "Au"], "cartesian_positions_angstrom": [[2.488, 4.443, -15.358], [5.428, 4.447, -15.339], [8.42, 4.45, -15.336], [2.475, 7.449, -15.296], [2.475, 1.441, -15.301], [5.439, 1.423, -15.228], [5.439, 7.466, -15.223], [8.415, 1.42, -15.205], [8.416, 7.463, -15.193], [1.024, 2.966, -13.351], [1.038, 5.917, -13.344], [6.86, 2.997, -13.306], [3.97, 2.994, -13.296], [6.851, 5.891, -13.297], [3.967, 5.899, -13.289], [3.93, 8.917, -13.13], [6.922, 8.918, -13.106], [0.982, 8.916, -13.123], [8.461, 4.45, -11.512], [2.397, 1.696, -11.292], [2.392, 7.216, -11.287], [6.649, 1.616, -10.944], [6.655, 7.29, -10.942], [0.097, 2.222, -9.37], [0.098, 6.707, -9.366], [4.429, 2.194, -9.304], [4.428, 6.734, -9.304], [0.0, -0.007, -7.81], [0.009, 4.462, -7.84], [4.459, -0.004, -7.819], [4.468, 4.465, -7.847], [6.702, 8.936, -6.376], [6.702, 4.468, -6.376], [2.234, 0.0, -6.376], [2.234, 4.468, -6.376], [6.702, 6.702, -4.653], [6.702, 2.234, -4.653], [2.234, 6.702, -4.653], [2.234, 2.234, -4.653], [8.936, 6.702, -2.929], [0.0, 2.234, -2.929], [4.468, 6.702, -2.929], [4.468, 2.234, -2.929], [0.0, 0.0, -1.464], [0.0, 4.468, -1.464], [4.468, 0.0, -1.464], [4.468, 4.468, -1.464], [6.702, 8.936, 0.0], [6.702, 4.468, 0.0], [2.234, 0.0, 0.0], [2.234, 4.468, 0.0], [6.702, 6.702, 1.724], [6.702, 2.234, 1.724], [2.234, 6.702, 1.724], [2.234, 2.234, 1.724], [8.936, 6.702, 3.447], [0.0, 2.234, 3.447], [4.468, 6.702, 3.447], [4.468, 2.234, 3.447], [0.0, 0.0, 4.912], [0.0, 4.468, 4.912], [4.468, 0.0, 4.912], [4.468, 4.468, 4.912], [6.702, 8.936, 6.376], [6.702, 4.468, 6.376], [2.234, 0.0, 6.376], [2.234, 4.468, 6.376], [6.694, 6.703, 8.089], [6.693, 2.232, 8.104], [2.258, 6.703, 8.09], [2.259, 2.232, 8.104], [8.941, 6.731, 9.783], [0.006, 2.254, 9.815], [4.475, 6.672, 9.833], [4.474, 2.215, 9.87], [8.941, 0.017, 11.236], [8.94, 4.511, 11.242], [4.471, 8.892, 11.302], [4.473, 4.457, 11.329], [6.753, 4.509, 12.749], [2.191, 4.507, 12.749], [6.723, 8.832, 12.81], [2.219, 8.829, 12.811], [1.625, 2.283, 14.385], [7.322, 2.286, 14.388], [1.699, 6.546, 14.735], [7.247, 6.548, 14.734], [4.479, 0.492, 14.947], [0.007, 2.018, 16.559], [0.007, 5.011, 16.575], [8.942, 7.964, 16.575], [3.022, 4.979, 16.734], [5.928, 4.981, 16.736], [3.026, 2.087, 16.74], [5.923, 2.093, 16.743], [2.999, 7.917, 16.785], [5.952, 7.917, 16.788], [7.492, 0.529, 18.645], [1.455, 0.528, 18.645], [1.454, 3.508, 18.668], [7.494, 3.508, 18.67], [1.472, 6.472, 18.741], [7.477, 6.473, 18.74], [4.473, 3.52, 18.779], [4.474, 0.525, 18.775], [4.473, 6.461, 18.798], [2.958, 2.015, 20.716], [2.966, 7.977, 20.741], [2.967, 4.984, 20.763], [0.002, 2.011, 20.703], [0.001, 7.98, 20.728], [0.001, 4.984, 20.738], [5.988, 2.015, 20.718], [5.982, 7.976, 20.743], [5.981, 4.985, 20.765], [1.486, 0.532, 22.74], [1.483, 6.485, 22.757], [1.484, 3.491, 22.748], [7.45, 0.532, 22.755], [7.45, 6.485, 22.774], [7.451, 3.492, 22.762], [4.478, 0.533, 22.742], [4.48, 6.486, 22.764], [4.478, 3.489, 22.751], [-0.004, 7.994, 24.771], [-0.006, 4.971, 24.769], [-0.008, 2.01, 24.783], [5.958, 8.002, 24.789], [5.958, 4.964, 24.79], [5.961, 2.01, 24.802], [2.989, 7.993, 24.746], [2.99, 4.973, 24.744], [2.99, 2.011, 24.77]]}, "structure_relaxed_in_r2scan": {"lattice_angstrom": [[8.936, 0.0, 0.0], [0.0, 8.936, 0.0], [-0.911, 2.029, 41.961]], "species": ["Au", "Au", "Au", "Au", "Au", "Au", "Au", "Au", "Au", "Au", "Au", "Au", "Au", "Au", "Au", "Au", "Au", "Au", "Cd", "Cd", "Cd", "Cd", "Cd", "Te", "Te", "Te", "Te", "Zn", "Zn", "Zn", "Zn", "Te", "Te", "Te", "Te", "Cd", "Cd", "Cd", "Cd", "Te", "Te", "Te", "Te", "Zn", "Zn", "Zn", "Zn", "Te", "Te", "Te", "Te", "Cd", "Cd", "Cd", "Cd", "Te", "Te", "Te", "Te", "Zn", "Zn", "Zn", "Zn", "Te", "Te", "Te", "Te", "Cd", "Cd", "Cd", "Cd", "Te", "Te", "Te", "Te", "Zn", "Zn", "Zn", "Zn", "Te", "Te", "Te", "Te", "Cd", "Cd", "Cd", "Cd", "Cd", "Au", "Au", "Au", "Au", "Au", "Au", "Au", "Au", "Au", "Au", "Au", "Au", "Au", "Au", "Au", "Au", "Au", "Au", "Au", "Au", "Au", "Au", "Au", "Au", "Au", "Au", "Au", "Au", "Au", "Au", "Au", "Au", "Au", "Au", "Au", "Au", "Au", "Au", "Au", "Au", "Au", "Au", "Au", "Au", "Au"], "cartesian_positions_angstrom": [[2.47, 4.449, -15.364], [5.398, 4.453, -15.343], [8.395, 4.45, -15.316], [2.459, 7.459, -15.291], [2.46, 1.439, -15.294], [5.408, 1.422, -15.216], [5.409, 7.479, -15.222], [8.395, 1.44, -15.189], [8.397, 7.462, -15.169], [1.045, 2.984, -13.336], [1.048, 5.908, -13.346], [6.821, 3.005, -13.304], [3.944, 3.0, -13.292], [6.815, 5.894, -13.305], [3.948, 5.901, -13.284], [3.911, 8.915, -13.122], [6.914, 8.923, -13.133], [0.988, 8.923, -13.14], [8.412, 4.452, -11.527], [2.395, 1.673, -11.282], [2.388, 7.234, -11.285], [6.673, 1.588, -10.953], [6.663, 7.319, -10.958], [0.116, 2.218, -9.36], [0.112, 6.707, -9.361], [4.441, 2.203, -9.317], [4.436, 6.718, -9.313], [0.002, -0.006, -7.812], [0.013, 4.462, -7.839], [4.457, -0.006, -7.84], [4.464, 4.463, -7.862], [6.702, 8.936, -6.376], [6.702, 4.468, -6.376], [2.234, 0.0, -6.376], [2.234, 4.468, -6.376], [6.702, 6.702, -4.653], [6.702, 2.234, -4.653], [2.234, 6.702, -4.653], [2.234, 2.234, -4.653], [8.936, 6.702, -2.929], [0.0, 2.234, -2.929], [4.468, 6.702, -2.929], [4.468, 2.234, -2.929], [0.0, 0.0, -1.464], [0.0, 4.468, -1.464], [4.468, 0.0, -1.464], [4.468, 4.468, -1.464], [6.702, 8.936, 0.0], [6.702, 4.468, 0.0], [2.234, 0.0, 0.0], [2.234, 4.468, 0.0], [6.702, 6.702, 1.724], [6.702, 2.234, 1.724], [2.234, 6.702, 1.724], [2.234, 2.234, 1.724], [8.936, 6.702, 3.447], [0.0, 2.234, 3.447], [4.468, 6.702, 3.447], [4.468, 2.234, 3.447], [0.0, 0.0, 4.912], [0.0, 4.468, 4.912], [4.468, 0.0, 4.912], [4.468, 4.468, 4.912], [6.702, 8.936, 6.376], [6.702, 4.468, 6.376], [2.234, 0.0, 6.376], [2.234, 4.468, 6.376], [6.678, 6.702, 8.095], [6.678, 2.233, 8.119], [2.241, 6.702, 8.097], [2.244, 2.232, 8.119], [8.923, 6.716, 9.788], [-0.009, 2.256, 9.835], [4.458, 6.672, 9.832], [4.457, 2.22, 9.887], [8.92, 0.004, 11.248], [8.925, 4.513, 11.294], [4.443, 8.886, 11.317], [4.456, 4.468, 11.358], [6.719, 4.517, 12.793], [2.192, 4.518, 12.802], [6.692, 8.83, 12.829], [2.176, 8.821, 12.816], [1.57, 2.265, 14.413], [7.379, 2.282, 14.411], [1.651, 6.571, 14.764], [7.293, 6.566, 14.752], [4.465, 0.504, 14.97], [-0.002, 2.02, 16.608], [0.0, 5.019, 16.602], [8.929, 7.962, 16.618], [3.02, 4.992, 16.766], [5.922, 4.995, 16.76], [3.04, 2.112, 16.754], [5.909, 2.114, 16.77], [3.015, 7.903, 16.806], [5.934, 7.898, 16.812], [7.488, 0.531, 18.654], [1.462, 0.53, 18.65], [1.448, 3.516, 18.679], [7.506, 3.522, 18.69], [1.469, 6.474, 18.767], [7.481, 6.469, 18.775], [4.471, 3.524, 18.811], [4.472, 0.529, 18.799], [4.475, 6.463, 18.838], [2.943, 2.017, 20.709], [2.965, 7.982, 20.746], [2.971, 4.982, 20.772], [0.009, 2.009, 20.707], [0.01, 7.988, 20.733], [0.015, 4.982, 20.75], [6.011, 2.019, 20.725], [5.994, 7.989, 20.749], [5.986, 4.976, 20.775], [1.499, 0.535, 22.7], [1.489, 6.484, 22.73], [1.495, 3.491, 22.714], [7.465, 0.532, 22.725], [7.463, 6.48, 22.745], [7.473, 3.501, 22.738], [4.488, 0.547, 22.709], [4.499, 6.492, 22.728], [4.488, 3.474, 22.721], [0.013, 7.997, 24.702], [0.017, 4.968, 24.713], [0.008, 2.009, 24.712], [5.984, 8.01, 24.72], [5.975, 4.958, 24.719], [5.995, 2.011, 24.731], [3.015, 7.994, 24.665], [3.02, 4.97, 24.666], [3.013, 2.01, 24.692]]}}, {"contact_face": "(100)", "contact_strains_percent": [-3.1, -3.1], "area_angstrom2": 39.9, "formula": "Au34Cd11Te16Zn8", "electron_barrier_eV": 0.74, "hole_barrier_eV": 0.74, "interface_energy_J_per_m2": 0.55, "rough_electron_barriers_at_the_semiconductors_upper_and_lower_faces_from_the_field_in_its_middle_eV": [0.83, 0.66], "k_mesh": [4, 4, 1], "largest_force_eV_per_angstrom": 0.034, "relaxation_settled": true, "thickest_mixed_layer_angstrom": 0.2, "contact_atoms": 34, "contact_atoms_over_3.6_angstrom_from_the_semiconductors": 21, "structure_from_the_learned_potential": {"lattice_angstrom": [[4.468, 4.468, 0.0], [-4.468, 4.468, 0.0], [-3.989, -0.106, 43.146]], "species": ["Au", "Au", "Au", "Au", "Au", "Au", "Au", "Au", "Cd", "Au", "Cd", "Cd", "Te", "Te", "Zn", "Zn", "Te", "Te", "Cd", "Cd", "Te", "Te", "Zn", "Zn", "Te", "Te", "Cd", "Cd", "Te", "Te", "Zn", "Zn", "Te", "Te", "Cd", "Cd", "Te", "Te", "Zn", "Zn", "Te", "Te", "Cd", "Cd", "Au", "Au", "Au", "Au", "Au", "Au", "Au", "Au", "Au", "Au", "Au", "Au", "Au", "Au", "Au", "Au", "Au", "Au", "Au", "Au", "Au", "Au", "Au", "Au", "Au"], "cartesian_positions_angstrom": [[-2.68, 4.648, -15.597], [2.693, 2.888, -15.566], [-0.9, 1.071, -15.548], [0.019, 3.777, -15.522], [0.885, 6.42, -15.528], [0.878, 1.948, -13.447], [-1.8, 2.901, -13.43], [-0.884, 5.543, -13.318], [0.01, 8.238, -13.272], [1.798, 4.632, -13.109], [2.297, 2.511, -11.166], [2.215, 6.361, -10.964], [0.049, 2.227, -9.335], [-0.039, 6.704, -9.282], [0.017, 0.017, -7.833], [-0.015, 4.444, -7.835], [2.234, 4.468, -6.376], [-2.234, 4.468, -6.376], [2.234, 2.234, -4.653], [2.234, 6.702, -4.653], [0.0, 6.702, -2.929], [0.0, 2.234, -2.929], [0.0, 0.0, -1.464], [0.0, 4.468, -1.464], [2.234, 4.468, 0.0], [-2.234, 4.468, 0.0], [2.234, 2.234, 1.724], [2.234, 6.702, 1.724], [0.0, 6.702, 3.447], [0.0, 2.234, 3.447], [0.0, 0.0, 4.912], [0.0, 4.468, 4.912], [2.234, 4.468, 6.376], [-2.234, 4.468, 6.376], [2.207, 2.231, 8.106], [2.276, 6.705, 8.104], [0.007, 6.698, 9.778], [0.004, 2.229, 9.873], [0.067, 4.524, 11.29], [4.412, 4.401, 11.292], [-2.229, 4.475, 12.682], [2.238, 4.455, 12.828], [-1.738, 2.365, 14.486], [1.746, 2.1, 14.53], [-0.37, 0.968, 16.514], [0.462, 3.638, 16.54], [-2.184, 4.525, 16.614], [-1.256, 7.263, 16.732], [1.335, 6.277, 16.75], [2.276, 4.538, 18.847], [0.491, 8.144, 18.846], [1.371, 1.862, 18.851], [-1.293, 2.751, 18.851], [-0.414, 5.408, 18.854], [-0.41, 0.971, 21.034], [-1.299, 7.224, 21.028], [-2.196, 4.545, 21.036], [1.378, 6.333, 21.028], [0.488, 3.651, 21.037], [2.272, 4.548, 23.214], [1.379, 1.866, 23.218], [0.486, 8.12, 23.218], [-0.41, 5.442, 23.216], [-1.302, 2.759, 23.217], [0.483, 3.654, 25.395], [-0.403, 0.973, 25.399], [-1.306, 7.231, 25.405], [-2.194, 4.548, 25.409], [1.373, 6.337, 25.397]]}, "structure_relaxed_in_r2scan": {"lattice_angstrom": [[4.468, 4.468, 0.0], [-4.468, 4.468, 0.0], [-3.991, -0.102, 43.149]], "species": ["Au", "Au", "Au", "Au", "Au", "Au", "Au", "Au", "Cd", "Au", "Cd", "Cd", "Te", "Te", "Zn", "Zn", "Te", "Te", "Cd", "Cd", "Te", "Te", "Zn", "Zn", "Te", "Te", "Cd", "Cd", "Te", "Te", "Zn", "Zn", "Te", "Te", "Cd", "Cd", "Te", "Te", "Zn", "Zn", "Te", "Te", "Cd", "Cd", "Au", "Au", "Au", "Au", "Au", "Au", "Au", "Au", "Au", "Au", "Au", "Au", "Au", "Au", "Au", "Au", "Au", "Au", "Au", "Au", "Au", "Au", "Au", "Au", "Au"], "cartesian_positions_angstrom": [[-2.692, 4.637, -15.586], [2.697, 2.885, -15.592], [-0.893, 1.068, -15.589], [0.01, 3.764, -15.58], [0.87, 6.411, -15.541], [0.865, 1.969, -13.444], [-1.796, 2.87, -13.432], [-0.912, 5.512, -13.317], [-0.0, 8.23, -13.263], [1.755, 4.622, -13.026], [2.309, 2.52, -11.164], [2.234, 6.356, -10.938], [0.067, 2.231, -9.326], [-0.03, 6.717, -9.281], [0.017, 0.027, -7.828], [-0.018, 4.447, -7.838], [2.234, 4.468, -6.376], [-2.234, 4.468, -6.376], [2.234, 2.234, -4.653], [2.234, 6.702, -4.653], [0.0, 6.702, -2.929], [0.0, 2.234, -2.929], [0.0, 0.0, -1.464], [0.0, 4.468, -1.464], [2.234, 4.468, 0.0], [-2.234, 4.468, 0.0], [2.234, 2.234, 1.724], [2.234, 6.702, 1.724], [0.0, 6.702, 3.447], [0.0, 2.234, 3.447], [0.0, 0.0, 4.912], [0.0, 4.468, 4.912], [2.234, 4.468, 6.376], [-2.234, 4.468, 6.376], [2.204, 2.228, 8.104], [2.28, 6.708, 8.103], [0.01, 6.703, 9.774], [0.008, 2.235, 9.874], [0.087, 4.531, 11.286], [4.406, 4.406, 11.289], [-2.219, 4.485, 12.66], [2.246, 4.469, 12.844], [-1.727, 2.4, 14.486], [1.712, 2.092, 14.512], [-0.365, 0.956, 16.475], [0.452, 3.632, 16.503], [-2.192, 4.518, 16.588], [-1.267, 7.251, 16.739], [1.339, 6.276, 16.756], [2.274, 4.535, 18.855], [0.488, 8.15, 18.853], [1.378, 1.863, 18.88], [-1.297, 2.74, 18.884], [-0.42, 5.388, 18.851], [-0.407, 0.967, 21.026], [-1.294, 7.222, 21.03], [-2.199, 4.538, 21.032], [1.369, 6.329, 21.028], [0.486, 3.649, 21.031], [2.268, 4.547, 23.226], [1.379, 1.867, 23.223], [0.486, 8.119, 23.216], [-0.415, 5.437, 23.217], [-1.299, 2.754, 23.22], [0.481, 3.652, 25.389], [-0.41, 0.967, 25.386], [-1.311, 7.224, 25.395], [-2.2, 4.55, 25.419], [1.379, 6.339, 25.385]]}}], "notes_on_the_results": {"notes": ["the search could add or remove atoms at the chemical potentials given, as if from a reservoir, and the interface energy includes what that gained; had the two crystals been their only source, with pure elements left over or the alloy's proportions shifted, the same cells would give 0.96 J/m², or less if those elements reacted in turn", "along (001) this ordered alloy is a stack of pure planes, and the search tried only three of each face's four endings, so which parent compound's layer meets the contact, and a surplus of up to a plane, may come from that limit or from only a slight preference"]}, "run_times": ["structure search with the learned potential PET-MAD, 2 runs (69 to 133 atoms): 426 to 685 s each on 16 vCPUs (AMD EPYC).", "r²SCAN relaxation in our DFT code, 2 runs (69 to 133 atoms): 98 to 262 s each on 16 vCPUs (AMD EPYC, Intel Xeon).", "r²SCAN single point in our DFT code (133 atoms): 597 s on 60 vCPUs (Intel Xeon).", "r²SCAN single point in our DFT code (69 atoms): 103 s on 16 vCPUs (Intel Xeon)."]}